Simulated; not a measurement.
{"formula": "YbS", "space_group": "Fm-3m", "property": "the f ion's valence, multiplet and levels, and the gap that they leave", "method": {"name": "the Hubbard-I limit, starting from the crystal as relaxed in r²SCAN", "program": "Elk 10.2.4; Quantum ESPRESSO 7.5 for the free ion's tabulated level and orbital", "run_in": "PBEsol", "as_run": ["Hubbard-I limit, from all-electron PBEsol without spin in Elk, with Yb's 4f electrons held in its core. The model omits their mixing with the bands, and their crystal field. The count is changed on every Yb at once, so a dilute one's levels may differ."], "by_quantity": ["band gap: PBEsol with Hubbard-I f levels", "effective moment of the f ion: the free ion's multiplets, at 300 K", "valence of the f ion: Hubbard-I limit"], "in_general": "All-electron PBEsol holds the f electrons in the core. Half an electron more or fewer gives the energy to gain or lose one. The free ion's multiplets are added, scaled to the lanthanides' measured spectra and ionisation energies (NIST). Mixing, crystal field and relaxation are left out. The loss energy is within 0.4 eV of EuO's and Ce₂O₃'s measured gaps, the gain energy 1 eV under Eu₂O₃'s (arXiv:1203.6771, cond-mat/0503667). Elk gives the crystal's levels, Quantum ESPRESSO the free ion's level and orbital, and TRIQS its multiplets. Our own scripts integrate the orbital's repulsion, add these up and choose the valence.", "caveats": ["The f level, and any gap that it sets, moves by about 0.3 eV with the size of the sphere in which the f electrons are held."]}, "notes": ["Hubbard-I limit, from all-electron PBEsol without spin in Elk, with Yb's 4f electrons held in its core. The model omits their mixing with the bands, and their crystal field. The count is changed on every Yb at once, so a dilute one's levels may differ."], "structure": {"cell": {"a": 5.558}, "sites": [["Yb", "4a", 0, 0, 0], ["S", "4b", 0.5, 0.5, 0.5]], "relaxed_in": "r²SCAN", "starting_structure": "a measured one from the Crystallography Open Database"}, "values": {"f_ion's_valence_in_the_Hubbard-I_limit": 2, "energy_to_lift_an_f_electron_into_the_empty_bands_in_the_Hubbard-I_limit_in_eV": 0.9, "energy_to_bring_an_electron_from_the_filled_bands_into_the_f_shell_in_the_Hubbard-I_limit_in_eV": null, "gap_in_the_Hubbard-I_limit_where_it_is_zero_or_a_4f_level_sets_it_in_eV": 0.9, "PBEsol_gap_of_the_bands_other_than_f_at_the_valence_in_the_Hubbard-I_limit_in_eV": 1.7, "free_f_ion's_effective_moment_at_300_K_in_μB": 0}, "notes_on_the_results": {"notes": ["Yb is divalent here, with a full 4f shell. For each Yb, it would cost 0.9 eV to lift one into the empty bands.", "With divalent Yb, the other bands have a gap of 1.7 eV, which PBEsol usually makes 1 to 2 eV too small. The smallest gap is that from 4f to the empty bands, here 0.9 eV.", "Leaving the ion in an excited multiplet gives further strong peaks, which cost up to 1.3 eV more in photoemission."]}, "run_times": {"this_calculation": ["Elk, PBEsol all-electron ground state with f electrons in the core, 2 runs (2 atoms): 17 to 21 s each on 4 vCPUs (AMD EPYC)."]}}